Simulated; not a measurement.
{"material": "amorphous SiO₂/largely crystalline HfO₂ with an oxide layer of 75% Ge and 25% Th", "family": "dipole layers between amorphous silica and largely crystalline hafnia", "design": {"dopant": "Ge", "codopant": "Th", "share": 25}, "added_cations_1e14_per_cm2": {"Ge": 5.44, "Th": 1.81}, "method": "Learned potentials made this structure. NEP89 quenched the two films, and PET-MAD relaxed them, and then, with every mass set to 25 u, melted the middle of the stack at 5000 K, held it at 3200 K for 4.5 ps, cooled it to 1400 K in 9 ps and then to 100 K, and relaxed it. r²SCAN at 500 eV (PAW, Γ point, dipole correction) then relaxed it for up to 12 steps, towards 0.12 eV/Å. Atoms tagged 0 stayed where the potentials put them, and those tagged 2 moved as one body. The undoped stacks' and crystalline oxides' values were calculated beforehand in the DFT code, with the same PAW files. A threshold shift is the vacuum step of a blank, which is the same stack with a layer of HfO₂, less this stack's.", "check_against_measurements": "This method missed its check: for six elements, differences between mean shifts were 0.32 V off, where 0.25 was allowed and predicting no change gives 0.44. That supports a large change's direction, and not its size. The other quantities are unchecked. No measured shift was compared for Ge. No measured shift was compared for Th.", "limits": "There is no silicon channel, gate metal or fixed charge, and the layer was put at the interface by hand. The potentials have no explicit long-range electrostatics. PET-MAD's energies favour large dipoles more than r²SCAN's do, so it probably exaggerates differences between layers. The slab's free faces can set its gap. The melt's height is fixed by an assumed volume for each oxide, which the added thickness mostly repeats.", "note": "This is one small glass. Its step scatters from glass to glass by 0.6 to 1.2 V, depending on the layer, so only the mean of many is a prediction. A state's shares are as the DFT code divides it among the atoms, and another division would give other shares.", "zero_of_the_shifts": "The blank only adds HfO₂ to HfO₂, which should shift nothing, yet its vacuum step lies 0.26 ± 0.05 V from that of the stack with no layer, for an unknown cause. So the zero of these shifts is unsure by about that much, and those from the blank were mostly more negative than the measured ones. This layer's mean shift is negative from the blank and positive from the stack with no layer, so the calculation doesn't show which way it moves a threshold.", "threshold_shift_of_all_cells_V": {"mean": -0.106, "standard_error": 0.07, "cells": 124, "mean_from_the_stack_with_no_layer": 0.166}, "r2SCAN": {"vacuum_step_hafnia_less_silica_eV": -1.269, "slab_gap_eV": 3.846, "highest_filled_state_shares": {"Si": 0.0, "O": 0.95, "Hf": 0.05, "Ge": 0.0, "Th": 0.0}, "lowest_empty_state_shares": {"Si": 0.09, "O": 0.55, "Hf": 0.05, "Ge": 0.3, "Th": 0.02}, "threshold_shift_V": -1.133, "largest_force_left_eV_per_angstrom": 0.576, "dopants": {"Ge": {"effective_coordination_number": 3.96, "oxygen_bond_angstrom": 1.759, "share_of_its_oxygens_on_Si": 0.24, "share_of_its_oxygens_on_Hf": 0.57}, "Th": {"effective_coordination_number": 4.68, "oxygen_bond_angstrom": 2.271, "share_of_its_oxygens_on_Si": 0.7, "share_of_its_oxygens_on_Hf": 0.1}}, "Si_O_Si_bridges": 39, "oxygens_on_one_Si": 18, "O_O_bonds": 0}, "structure_from_the_learned_potentials": {"cell_angstrom": [10.5, 10.5, 29.0], "elements": "Si O O O O O Si Si Si O O Si O O O O Si O Si O O Si Si O O O Si O O Si O O Si Si O Si O Si O O Si Si Si O O O O O Si O O O O O O O O O Si O O O Si O Si O Si O O O Si O Hf Hf Hf O O O O O O O O O O O O Hf Hf Hf O O Hf Hf Hf O Hf Hf O Hf Hf O O O O O Hf O O O Hf Hf O Hf O O O Hf O Hf O O O O O O O O Hf O O O O O O Hf Hf Hf O Hf O O O O O Ge Ge O O O Th Ge O Ge O O O O O Th O Ge O O O O Ge O", "tags": "111000101110100101011000000101000111100011001001010100101011011010010101222211222112211111121122212121211122111121112212211112222212212122211122111111111111111111111111", "positions_angstrom": [[7.732, 5.09, 10.788], [8.975, 5.131, 9.711], [5.199, 10.058, 10.412], [1.648, 9.165, 5.475], [3.771, 7.743, 5.097], [7.476, 1.032, 5.738], [1.023, 1.011, 15.194], [8.667, 5.42, 8.151], [4.606, 4.27, 16.17], [0.387, 7.55, 17.56], [6.629, 4.045, 10.218], [5.131, 8.196, 5.884], [1.328, 8.424, 10.114], [7.151, 5.95, 8.031], [3.136, 3.356, 7.04], [4.252, 1.4, 13.258], [9.757, 3.975, 6.129], [3.513, 8.475, 15.76], [4.71, 3.02, 7.012], [4.785, 2.331, 11.025], [1.761, 4.243, 9.426], [0.182, 9.459, 6.091], [2.316, 7.725, 5.793], [6.136, 0.165, 7.76], [9.752, 8.157, 5.754], [8.655, 4.036, 7.317], [6.038, 0.501, 6.2], [0.401, 9.684, 12.162], [9.465, 2.635, 5.323], [3.518, 2.104, 12.01], [4.958, 1.707, 6.074], [1.26, 6.576, 5.374], [10.224, 6.617, 5.938], [2.572, 7.788, 10.897], [8.045, 8.972, 15.182], [5.918, 2.638, 9.93], [7.178, 6.63, 10.77], [5.891, 5.716, 7.042], [1.317, 1.88, 8.342], [0.708, 3.971, 6.846], [6.356, 10.365, 9.33], [1.879, 10.254, 12.476], [0.189, 0.71, 8.5], [9.818, 6.382, 7.51], [2.88, 8.844, 12.204], [0.458, 9.828, 7.667], [9.933, 0.17, 5.375], [6.925, 1.342, 9.906], [9.016, 1.282, 6.091], [2.446, 0.93, 11.499], [6.062, 6.858, 5.868], [10.322, 0.175, 9.957], [9.345, 1.273, 7.712], [4.539, 5.926, 7.934], [3.716, 7.606, 9.789], [2.402, 7.455, 7.403], [8.162, 4.569, 12.226], [9.585, 5.311, 5.2], [0.792, 6.858, 16.089], [10.026, 0.365, 15.303], [4.741, 8.423, 7.455], [9.369, 8.124, 10.597], [0.021, 9.22, 10.663], [5.104, 2.772, 8.556], [7.743, 8.156, 10.707], [5.697, 9.625, 5.378], [1.774, 3.389, 7.911], [5.507, 8.204, 13.882], [5.662, 4.224, 6.442], [5.793, 3.253, 15.714], [3.788, 7.325, 8.21], [7.351, 9.071, 9.402], [4.415, 4.494, 23.463], [7.915, 9.747, 23.481], [6.164, 1.83, 22.366], [7.915, 0.715, 22.089], [9.952, 7.262, 20.174], [7.587, 0.747, 13.457], [6.166, 8.452, 23.851], [4.416, 3.241, 21.878], [7.918, 8.496, 21.896], [5.365, 10.048, 17.139], [4.42, 1.91, 18.333], [6.162, 5.641, 23.896], [6.161, 0.396, 23.902], [5.966, 9.894, 19.751], [7.935, 7.541, 18.429], [1.34, 3.998, 16.474], [4.306, 8.602, 19.861], [6.266, 6.187, 18.494], [7.451, 2.629, 17.935], [4.415, 0.714, 22.081], [9.251, 4.912, 13.826], [1.081, 3.726, 19.783], [4.414, 9.748, 23.478], [0.914, 0.715, 22.082], [0.914, 4.496, 23.469], [9.595, 6.112, 18.565], [4.417, 8.494, 21.895], [7.838, 3.604, 19.734], [7.913, 4.494, 23.467], [3.217, 3.469, 16.335], [2.664, 0.398, 23.899], [8.026, 6.404, 14.174], [8.145, 0.032, 18.572], [0.647, 10.474, 18.612], [2.666, 7.084, 22.376], [9.661, 3.202, 23.842], [9.581, 2.08, 20.1], [1.153, 2.604, 18.073], [4.412, 3.475, 19.721], [2.503, 1.07, 18.243], [9.668, 8.454, 23.852], [7.741, 8.861, 19.86], [2.584, 2.09, 20.207], [0.815, 2.629, 15.105], [7.915, 5.97, 22.083], [9.664, 1.833, 22.37], [4.63, 7.544, 18.194], [9.666, 7.085, 22.377], [2.666, 5.643, 23.896], [6.294, 2.088, 20.173], [9.642, 9.695, 20.398], [9.608, 4.611, 20.044], [10.28, 5.57, 15.72], [2.666, 3.202, 23.834], [0.91, 3.242, 21.885], [9.666, 0.397, 23.903], [2.665, 1.831, 22.365], [7.914, 3.242, 21.881], [2.578, 7.502, 20.269], [9.664, 5.642, 23.897], [0.916, 5.967, 22.082], [7.927, 5.049, 18.141], [0.915, 8.493, 21.895], [0.962, 8.634, 19.717], [0.915, 9.749, 23.477], [6.165, 7.085, 22.375], [6.163, 3.2, 23.836], [6.234, 0.906, 18.32], [6.147, 7.364, 20.263], [2.011, 0.646, 16.413], [4.416, 5.967, 22.078], [2.665, 8.455, 23.849], [7.338, 8.917, 12.038], [1.648, 4.629, 11.241], [8.354, 0.155, 14.882], [2.843, 4.621, 19.824], [0.699, 4.99, 18.173], [2.871, 9.81, 19.244], [3.192, 6.986, 14.242], [7.403, 2.805, 16.124], [6.119, 4.707, 19.968], [4.935, 8.456, 16.688], [2.756, 3.544, 12.076], [0.35, 4.779, 12.41], [1.092, 7.71, 14.762], [6.229, 7.273, 16.295], [7.391, 1.039, 16.115], [5.745, 10.321, 12.589], [1.801, 0.31, 13.95], [9.663, 0.555, 19.275], [2.387, 6.31, 11.604], [2.174, 5.931, 16.139], [8.557, 3.53, 15.09], [4.498, 5.407, 15.019], [6.992, 7.669, 14.683], [4.985, 4.765, 17.703]]}, "structure_after_r2SCAN": {"cell_angstrom": [10.5, 10.5, 29.0], "elements": "Si O O O O O Si Si Si O O Si O O O O Si O Si O O Si Si O O O Si O O Si O O Si Si O Si O Si O O Si Si Si O O O O O Si O O O O O O O O O Si O O O Si O Si O Si O O O Si O Hf Hf Hf O O O O O O O O O O O O Hf Hf Hf O O Hf Hf Hf O Hf Hf O Hf Hf O O O O O Hf O O O Hf Hf O Hf O O O Hf O Hf O O O O O O O O Hf O O O O O O Hf Hf Hf O Hf O O O O O Ge Ge O O O Th Ge O Ge O O O O O Th O Ge O O O O Ge O", "tags": "111000101110100101011000000101000111100011001001010100101011011010010101222211222112211111121122212121211122111121112212211112222212212122211122111111111111111111111111", "positions_angstrom": [[7.762, 5.082, 10.798], [8.991, 5.15, 9.709], [5.269, 10.138, 10.478], [1.648, 9.165, 5.475], [3.771, 7.743, 5.097], [7.476, 1.032, 5.738], [1.373, 1.13, 15.035], [8.667, 5.42, 8.151], [5.027, 4.419, 15.841], [0.935, 7.688, 17.381], [6.663, 4.055, 10.186], [5.131, 8.196, 5.884], [1.278, 8.371, 10.04], [7.151, 5.95, 8.031], [3.136, 3.356, 7.04], [4.287, 1.457, 13.247], [9.757, 3.975, 6.129], [3.702, 8.39, 15.706], [4.71, 3.02, 7.012], [4.921, 2.304, 11.061], [1.785, 4.27, 9.371], [0.182, 9.459, 6.091], [2.316, 7.725, 5.793], [6.136, 0.165, 7.76], [9.752, 8.157, 5.754], [8.655, 4.036, 7.317], [6.038, 0.501, 6.2], [0.459, 9.684, 12.097], [9.465, 2.635, 5.323], [3.571, 2.092, 11.957], [4.958, 1.707, 6.074], [1.26, 6.576, 5.374], [10.224, 6.617, 5.938], [2.552, 7.786, 10.806], [8.677, 9.064, 14.949], [5.977, 2.646, 9.893], [7.171, 6.608, 10.809], [5.891, 5.716, 7.042], [1.317, 1.88, 8.342], [0.708, 3.971, 6.846], [6.376, 10.37, 9.331], [1.958, 10.223, 12.346], [0.189, 0.71, 8.5], [9.818, 6.382, 7.51], [2.902, 8.827, 12.062], [0.458, 9.828, 7.667], [9.933, 0.17, 5.375], [6.992, 1.354, 9.871], [9.016, 1.282, 6.091], [2.52, 0.929, 11.394], [6.062, 6.858, 5.868], [10.288, 0.158, 9.94], [9.345, 1.273, 7.712], [4.539, 5.926, 7.934], [3.751, 7.668, 9.763], [2.402, 7.455, 7.403], [8.226, 4.501, 12.205], [9.585, 5.311, 5.2], [1.03, 7.005, 15.846], [10.343, 0.643, 15.353], [4.741, 8.423, 7.455], [9.34, 8.117, 10.647], [0.0, 9.199, 10.632], [5.104, 2.772, 8.556], [7.716, 8.139, 10.753], [5.697, 9.625, 5.378], [1.774, 3.389, 7.911], [5.837, 8.805, 14.163], [5.662, 4.224, 6.442], [6.209, 3.45, 15.27], [3.788, 7.325, 8.21], [7.332, 9.048, 9.435], [4.873, 4.509, 23.12], [8.373, 9.761, 23.138], [6.622, 1.844, 22.023], [8.373, 0.729, 21.746], [10.384, 7.266, 19.83], [8.108, 0.849, 13.205], [6.624, 8.467, 23.508], [4.874, 3.256, 21.535], [8.376, 8.51, 21.553], [5.656, 10.089, 16.851], [4.879, 1.985, 17.998], [6.62, 5.656, 23.553], [6.619, 0.41, 23.559], [6.435, 9.906, 19.421], [8.412, 7.569, 18.084], [1.785, 4.014, 16.207], [4.757, 8.611, 19.506], [6.733, 6.256, 18.151], [7.823, 2.655, 17.625], [4.873, 0.728, 21.738], [9.422, 5.06, 13.676], [1.546, 3.782, 19.478], [4.872, 9.763, 23.135], [1.372, 0.73, 21.739], [1.372, 4.51, 23.126], [10.035, 6.111, 18.171], [4.875, 8.508, 21.552], [8.28, 3.633, 19.412], [8.371, 4.508, 23.124], [3.651, 3.599, 15.994], [3.122, 0.413, 23.556], [8.252, 6.626, 13.755], [8.591, 0.065, 18.208], [1.12, 10.521, 18.297], [3.124, 7.098, 22.032], [10.119, 3.217, 23.499], [10.019, 2.091, 19.76], [1.619, 2.656, 17.784], [4.899, 3.527, 19.399], [2.989, 1.1, 17.987], [10.126, 8.469, 23.509], [8.22, 8.877, 19.519], [3.037, 2.119, 19.882], [1.231, 2.734, 14.783], [8.373, 5.984, 21.74], [10.122, 1.847, 22.027], [5.094, 7.567, 17.859], [10.124, 7.1, 22.034], [3.124, 5.657, 23.553], [6.729, 2.112, 19.856], [10.095, 9.713, 20.045], [10.051, 4.634, 19.676], [10.28, 5.912, 15.763], [3.124, 3.217, 23.491], [1.368, 3.256, 21.542], [10.124, 0.412, 23.56], [3.123, 1.846, 22.022], [8.372, 3.257, 21.538], [3.037, 7.52, 19.93], [10.122, 5.657, 23.554], [1.374, 5.981, 21.739], [8.356, 5.052, 17.8], [1.373, 8.507, 21.552], [1.401, 8.612, 19.321], [1.373, 9.764, 23.134], [6.623, 7.099, 22.032], [6.621, 3.215, 23.492], [6.641, 0.895, 18.001], [6.621, 7.391, 19.925], [2.476, 0.806, 16.14], [4.874, 5.982, 21.735], [3.123, 8.469, 23.506], [7.299, 8.884, 12.095], [1.714, 4.637, 11.149], [8.779, 0.286, 14.694], [3.321, 4.649, 19.54], [1.236, 5.074, 17.893], [3.333, 9.839, 18.943], [3.414, 7.118, 14.027], [7.724, 2.889, 15.865], [6.574, 4.748, 19.644], [5.315, 8.502, 16.295], [2.818, 3.533, 11.95], [0.421, 4.836, 12.289], [1.303, 7.847, 14.509], [6.712, 7.363, 16.03], [7.601, 1.109, 15.77], [6.068, 10.722, 12.552], [1.947, 0.232, 13.821], [10.114, 0.575, 18.923], [2.447, 6.292, 11.468], [2.306, 5.918, 15.635], [8.976, 3.597, 14.938], [4.858, 5.634, 14.775], [7.414, 7.944, 14.463], [5.442, 4.826, 17.372]]}, "run_times": ["melt and quench of 2 cells with the learned potential PET-MAD, 64 runs (168 atoms): 2,076 to 5,942 s each on 4 vCPUs (AMD EPYC, Intel Xeon).", "r²SCAN relaxation, 127 runs (168 atoms): 163 to 1,431 s each on 16 vCPUs (AMD EPYC, Intel Xeon).", "HSE06 single point, 4 runs (168 atoms): 518 to 877 s each on 16 vCPUs (AMD EPYC, Intel Xeon)."]}